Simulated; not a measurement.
{"formula": "Mg2HgZnSe4", "space_group": "I-42m", "property": "point defect", "of": {"defect": "Fe on Mg's site"}, "method": {"name": "HSE06 supercell at one k-point, with the atoms held where r²SCAN+rVV10 left them after a search in PBEsol, and corrected for its size", "program": "VASP 6.6.1, with our DFT code for the band gap and the permittivities, and pydefect 0.10.1 for the correction", "known_error": "Twelve levels of V to Ni in five semiconductors, none an oxide or halide, lay 0.2 eV too near the valence band on average and up to 0.75."}, "notes": ["Charges from +2 to −2 were calculated, in a supercell of 48 atoms whose images lie 11.1 Å apart. There, at one mean-value k-point, away from Γ, VASP relaxed 24 defect structures with PBEsol, and then, with r²SCAN+rVV10, the best at each charge that the defect held. A relaxation stops, often at its first step in the second functional, once it is predicted to gain under 4 meV more in the first or 8 meV in the second, and that gain is counted. One that runs out of steps may have up to 50 meV left. The size correction (after Kumagai and Oba) uses a static permittivity of 9.8 to 10.1 by axis.", "Where Fe has a partly filled d or f shell, its levels are less sure, since its structures and spins come from semilocal functionals, and a hybrid too can misplace such a shell.", "An electron that might trap itself beside it wasn't sought. Only the nearest neighbours are listed, so longer bonds may be left out.", "The remaining notes are on the crystal's structure and ground state.", "The gap in r²SCAN+rVV10 is typically 20 to 30% too narrow, by our tests.", "With spin–orbit coupling a gap in r²SCAN+rVV10 is usually too narrow, so it needn't be nearer the real one than the gap without."], "structure": {"cell": {"a": 5.936, "c": 11.681}, "sites": [["Mg", "4d", 0, 0.5, 0.25], ["Hg", "2a", 0, 0, 0], ["Zn", "2b", 0, 0, 0.5], ["Se", "8i", 0.2338, 0.2338, 0.3747]], "relaxed_in": "r²SCAN+rVV10", "starting_structure": "a calculated one from the Alexandria database"}, "values": {"host_band_gap_eV": 2.13, "stable_charges": [1, 0], "transition_levels": [{"charges": "+1/0", "above_valence_band_eV": 0.62, "below_conduction_band_eV": 1.52}]}, "ground_state": {"method": "r²SCAN+rVV10", "program": "our DFT code", "energy_above_hull_meV_per_atom": 29, "magnetic_order": "none"}, "notes_on_the_results": {"notes": ["VASP then ran HSE06 on three of the defect's structures and on the perfect cell, with the atoms held. Those are the states that were stable in r²SCAN or might become so, with any other spin that lay lowest in PBEsol but that neither of the two could hold, and the hybrid hasn't tested any other charge. The valence-band top is the perfect cell's highest level, moved by r²SCAN's step from its k-point to the true top, and the gap of 2.1 eV is HSE06's by our DFT code. These values leave out spin–orbit coupling, which narrows the ground state's gap by 0.11 eV.", "As the Fermi level rises through the gap, the defect's charge goes from +1 to 0. (+1/0) lies 0.62 eV above the valence-band top and 1.52 eV below the conduction-band bottom. No negative state was found to be stable in the gap.", "Counting from the valence-band top, the study from r²SCAN+rVV10's energies, in the same gap, has (+1/0) at 1.06 eV.", "At a charge of 0, with four unpaired electrons and 96% of the atoms' spin on one Fe, it has 4 Se at 2.47 Å, where Mg had 4 Se at 2.56 Å. At a charge of +1, with five unpaired electrons and 86% of the atoms' spin on one Fe, it has 4 Se at 2.42 Å, where Mg had 4 Se at 2.56 Å."]}, "run_times": {"this_property": ["Our DFT code, r²SCAN single point, 2 runs (8 atoms): 8 s (75 k-points) and 9 s (200 k-points) on 4 vCPUs (Intel Xeon 6975P-C).", "Our DFT code, r²SCAN single point with band energies, 3 runs (8 atoms): from 9 s (75 k-points, bands at 3 k-points) to 15 s (75 k-points, bands at 49 k-points) on 4 vCPUs, summing to 33 s.", "Our DFT code, HSE06 single point (8 atoms, 75 k-points): 30 s on 16 vCPUs (AMD EPYC).", "Our DFT code, r²SCAN DFPT Γ-point phonons, permittivity and Born charges with their ground state (8 atoms, 75 k-points, 7×7×7 k-mesh for the density and further k-points of its own for the field's response): 88 s on 4 vCPUs (AMD EPYC 9R45).", "pydefect, finite-size charge corrections, 25 runs: 2 to 3 s each on 4 vCPUs, summing to 64 s.", "Its runs, timed or not, include those on the perfect crystal, and the semilocal search for the defect's structures."]}}